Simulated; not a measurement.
{"formula": "K6YbI8", "space_group": "Fm-3m", "property": "Bader charges", "method": {"name": "r²SCAN+rVV10, with Bader's analysis of the density", "program": "our DFT code", "known_error": "In our tests on over 100 crystals, our DFT code's and VASP's mean charges of an element differed by 0.01 e in the median, and by about 0.3 e at most, in perchlorates, where our DFT code's match a calculation with all the electrons."}, "notes": ["A Bader charge is not an oxidation state: in a salt it's usually smaller, and in an alloy it also counts how the atoms share the space.", "Our own script averages the atoms' charges, and gives any maximum of the density on a bond between two like atoms of a non-metal or metalloid to those atoms.", "The values leave out spin–orbit coupling.", "The remaining notes are on the crystal's structure and ground state.", "r²SCAN binds trivalent Yb too weakly, by about 0.6 eV for each Yb atom beyond its usual error, and divalent YbCl₂ by 0.4, in our tests against measurement.", "r²SCAN puts ytterbium's filled 4f states too high, so the real gap may be much wider than r²SCAN's.", "With spin–orbit coupling a gap in r²SCAN+rVV10 is usually too narrow, so it needn't be nearer the real one than the gap without."], "structure": {"cell": {"a": 13.906}, "sites": [["K", "24d", 0, 0.25, 0.25], ["Yb", "4a", 0, 0, 0], ["I", "8c", 0.25, 0.25, 0.25], ["I", "24e", 0.2266, 0, 0]], "relaxed_in": "r²SCAN+rVV10", "starting_structure": "a guess, made by putting other elements into another crystal's structure, and relaxing or resizing it with learned potentials"}, "values": {"mean_charges_e": {"K": 0.83, "Yb": 1.49, "I": -0.81}, "mean_basin_volumes_Å3": {"K": 22.9, "Yb": 18.5, "I": 59.0}}, "ground_state": {"method": "r²SCAN+rVV10", "program": "our DFT code", "energy_above_hull_meV_per_atom": 11, "magnetic_order": "none"}, "notes_on_the_results": {"notes": ["The basins leave out 7% of the cell, where the density is under 0.001 electrons per bohr³."]}, "run_times": {"this_property": ["Our DFT code, r²SCAN+rVV10 single point with Bader charges (15 atoms, 4×4×4 k-mesh): 42 s on 4 vCPUs (Intel Xeon)."]}}